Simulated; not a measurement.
{"series": "WSiGeN₄ (N–Si–N–W–N–Ge–N from the bottom) on one layer, parallel, on a common lattice", "what_changes": "the lower layer", "about": "These values are gathered from the members' own records, and the series may have further members that aren't given here. A pair of members is compared in the methods that have both. The methods disagree on it if two put it in opposite orders, each by more than any stated margin, and it's otherwise too close to tell if one is within that margin. Signs are counted likewise. A percentage is null where the mean size is within the margin. Agreement between methods doesn't show that they're right.", "quantities": [{"quantity": "the size of the change in the potential's step between the two hollow stackings, in mV", "methods_and_checks": ["Plane-wave PAW DFT in VASP, for free-standing layers with static nuclei, each in its method's own structure. Any values in HSE06 or the RPA are instead single points on the r²SCAN+rVV10 structures. Each layer's type of structure is assumed, and it may never have been made in that form. r²SCAN+rVV10's steps are 10% off measured ones in bilayers and 20% in thicker stacks, for BN and dichalcogenides. It puts MoS₂'s above those of WS₂, MoSe₂ and WSe₂, where the one study of all four puts it lowest. Barriers, binding energies and gaps weren't checked against measurements, and the one wall's width that was is 51% too large. "], "members": [{"member": "MoSi₂N₄", "r²SCAN+rVV10": 291.6, "LDA": 304.6, "HSE06-D3(BJ)": 284.3}, {"member": "WSiGeN₄ (N–Ge–N–W–N–Si–N from the bottom)", "r²SCAN+rVV10": 315.2, "LDA": 344.5, "HSE06-D3(BJ)": 304.6}, {"member": "WSiGeN₄ (N–Si–N–W–N–Ge–N from the bottom)", "r²SCAN+rVV10": 248.4, "LDA": 268.6, "HSE06-D3(BJ)": 245.8}, {"member": "WSi₂N₄", "r²SCAN+rVV10": 287.7, "LDA": 308.3, "HSE06-D3(BJ)": 277.6}], "agreement": {"margin": 1.0, "all methods": {"on_each_member's_sign": {"agree": 4, "disagree": 0}, "on_each_pair's_order": {"agree": 5, "disagree": 1}}, "LDA against r²SCAN+rVV10": {"on_each_member's_sign": {"agree": 4, "disagree": 0}, "on_each_pair's_order": {"agree": 5, "disagree": 1}, "mean_difference": 20.8, "mean_absolute_difference_as_percent_of_the_mean_size": 7.3, "mean_absolute_difference_in_changes_between_members_as_percent_of_their_mean_size": 24.1}, "HSE06-D3(BJ) against r²SCAN+rVV10": {"on_each_member's_sign": {"agree": 4, "disagree": 0}, "on_each_pair's_order": {"agree": 6, "disagree": 0}, "mean_difference": -7.65, "mean_absolute_difference_as_percent_of_the_mean_size": 2.7, "mean_absolute_difference_in_changes_between_members_as_percent_of_their_mean_size": 13.1}}}, {"quantity": "the barrier to sliding out of the lower hollow, in meV per cell"}, {"quantity": "the binding energy, in meV/Å²"}, {"quantity": "the spacing in the lower hollow, in Å", "methods_and_checks": ["Plane-wave PAW DFT in VASP, for free-standing layers with static nuclei, each in its method's own structure. Any values in HSE06 or the RPA are instead single points on the r²SCAN+rVV10 structures. Each layer's type of structure is assumed, and it may never have been made in that form. r²SCAN+rVV10's steps are 10% off measured ones in bilayers and 20% in thicker stacks, for BN and dichalcogenides. It puts MoS₂'s above those of WS₂, MoSe₂ and WSe₂, where the one study of all four puts it lowest. Barriers, binding energies and gaps weren't checked against measurements, and the one wall's width that was is 51% too large. "], "members": [{"member": "MoSi₂N₄", "r²SCAN+rVV10": 2.987, "LDA": 2.994}, {"member": "WSiGeN₄ (N–Ge–N–W–N–Si–N from the bottom)", "r²SCAN+rVV10": 2.998, "LDA": 2.985}, {"member": "WSiGeN₄ (N–Si–N–W–N–Ge–N from the bottom)", "r²SCAN+rVV10": 2.909, "LDA": 2.893}, {"member": "WSi₂N₄", "r²SCAN+rVV10": 2.999, "LDA": 2.995}], "agreement": {"margin": 0.005, "all methods": {"on_each_member's_sign": {"agree": 4, "disagree": 0}, "on_each_pair's_order": {"agree": 3, "disagree": 1, "too_close_to_tell": 2}}, "LDA against r²SCAN+rVV10": {"on_each_member's_sign": {"agree": 4, "disagree": 0}, "on_each_pair's_order": {"agree": 3, "disagree": 1, "too_close_to_tell": 2}, "mean_difference": -0.0065, "mean_absolute_difference_as_percent_of_the_mean_size": 0.3, "mean_absolute_difference_in_changes_between_members_as_percent_of_their_mean_size": 27.8}}}, {"quantity": "the gap in the hollow that is lower in r²SCAN+rVV10, in eV", "methods_and_checks": ["Plane-wave PAW DFT in VASP, for free-standing layers with static nuclei, each in its method's own structure. Any values in HSE06 or the RPA are instead single points on the r²SCAN+rVV10 structures. Each layer's type of structure is assumed, and it may never have been made in that form. r²SCAN+rVV10's steps are 10% off measured ones in bilayers and 20% in thicker stacks, for BN and dichalcogenides. It puts MoS₂'s above those of WS₂, MoSe₂ and WSe₂, where the one study of all four puts it lowest. Barriers, binding energies and gaps weren't checked against measurements, and the one wall's width that was is 51% too large. "], "members": [{"member": "MoSi₂N₄", "r²SCAN+rVV10": 1.309, "LDA": 1.196, "HSE06": 1.673}, {"member": "WSiGeN₄ (N–Ge–N–W–N–Si–N from the bottom)", "r²SCAN+rVV10": 1.647, "LDA": 1.47, "HSE06": 2.06}, {"member": "WSiGeN₄ (N–Si–N–W–N–Ge–N from the bottom)", "r²SCAN+rVV10": 1.159, "LDA": 0.988, "HSE06": 1.56}, {"member": "WSi₂N₄", "r²SCAN+rVV10": 1.876, "LDA": 1.681, "HSE06": 2.336}], "agreement": {"margin": 0.02, "all methods": {"on_each_member's_sign": {"agree": 4, "disagree": 0}, "on_each_pair's_order": {"agree": 6, "disagree": 0}}, "LDA against r²SCAN+rVV10": {"on_each_member's_sign": {"agree": 4, "disagree": 0}, "on_each_pair's_order": {"agree": 6, "disagree": 0}, "mean_difference": -0.164, "mean_absolute_difference_as_percent_of_the_mean_size": 10.9, "mean_absolute_difference_in_changes_between_members_as_percent_of_their_mean_size": 10.1}, "HSE06 against r²SCAN+rVV10": {"on_each_member's_sign": {"agree": 4, "disagree": 0}, "on_each_pair's_order": {"agree": 6, "disagree": 0}, "mean_difference": 0.41, "mean_absolute_difference_as_percent_of_the_mean_size": 27.3, "mean_absolute_difference_in_changes_between_members_as_percent_of_their_mean_size": 12.1}}}]}